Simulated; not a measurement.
{"formula": "ZrSe2", "space_group": "P-6m2", "property": "refractive index and optical absorption", "method": {"name": "r²SCAN+rVV10 by independent particles, moved to HSE06's gap, without excitons, local fields, phonons or spin–orbit coupling", "program": "dft", "known_error": "In our tests on 54 crystals with direct gaps over 1.2 eV, it missed the refractive index measured below the gap by 3% on average, while Abbe numbers were about a quarter too high, and absorption near the edge was often only half the measured."}, "notes": ["Local fields would lower the index and the absorption most for light polarised perpendicular to its layers. In our tests on four layered semiconductors, that index less the one within the layers was 0.2 to 0.6 too high, so a large birefringence may be half the real one, and a small one many times too small or of the wrong sign.", "Coordinates of k are in the reciprocal axes of the conventional cell."], "caution": "The crystal's structure or ground state is in some doubt; see the notes after the results.", "values": {"refractive_index_at_long_wavelengths": 3.09, "electronic_permittivity": 9.53, "refractive_index_at_589_nm": 3.92, "refractive_index_at_589_nm_by_polarisation": {"across c": 4.33, "along c": 3.03}, "birefringence_at_long_wavelengths": 0.269, "birefringence_at_589_nm": 1.307, "abbe_number": null, "onset_of_direct_absorption_at_1_per_μm_eV": 1.76, "onset_above_band_gap_eV": 1.17, "onset_of_direct_absorption_at_10_per_μm_eV": 1.93, "direct_absorption_at_589_nm_per_μm": 16, "efficiency_of_an_ideal_solar_cell_0.5_μm_thick_by_direct_absorption_percent": 5.8}, "structure": {"cell": {"a": 3.738, "c": 25.661}, "sites": [["Zr", "1a", 0, 0, 0], ["Zr", "1d", "1/3", "2/3", 0.5], ["Zr", "2i", "2/3", "1/3", 0.2518], ["Se", "2g", 0, 0, 0.1898], ["Se", "2g", 0, 0, 0.4352], ["Se", "2h", "1/3", "2/3", 0.3138], ["Se", "2i", "2/3", "1/3", 0.0648]], "relaxed_in": "r²SCAN+rVV10", "starting_structure": "a calculated one from the Open Quantum Materials Database"}, "ground_state": {"method": "r²SCAN+rVV10", "program": "dft", "energy_above_hull_meV_per_atom": 92, "magnetic_order": "none"}, "notes_on_the_results": {"notes": ["Every transition is moved up by 0.52 eV, which makes the least direct gap 1.69 eV, as in HSE06. The band gap in HSE06 is 0.59 eV, and without phonons nothing is absorbed between the two.", "The transition across r²SCAN+rVV10's least direct gap, at a point near k = (0.14, 0.12, 0), is forbidden or nearly so: its Kane energy 2|p|²/m is under 0.01 eV. The first transition at that point whose mean Kane energy is 1 eV or more lies 1.83 eV higher.", "Some polarisation reaches 1 per μm at 1.73 eV, and at 1.85 eV all of them do, a spread of 0.12 eV. By axis, it is first reached at 1.85 eV across c and 1.73 eV along c.", "Up to 9 eV, the mean ε₂, smoothed by 0.1 eV, has peaks of 14 at 2.5 eV and 11 at 5.6 eV.", "Light of 589 nm lies above the direct gap, so the index there is the real part of a complex one, which we haven't tested and which can change fast with the wavelength. The mean index doesn't rise from 656 nm to 486, where it is 4.03 and 3.57, so it has no Abbe number.", "Sunlight (AM1.5G) offers 62.6 mA/cm² above the band gap of 0.59 eV, of which a film 500 nm thick on a mirror, with no reflection at its front, absorbs 21.3 by direct transitions. With only the radiative loss of a perfect absorber with that gap, a film's efficiency would be 5.8%. With so indirect a gap a real film also absorbs with a phonon's help, as silicon does, and could be far more efficient.", "Spin–orbit coupling, which is left out, narrows the band gap by 0.17 eV, but hardly changes the least direct one.", "The onsets share the error of HSE06's gap. In our tests on 27 semiconductors to which it gave under 1 eV, HSE06 missed the measured gap by 0.2 eV on average.", "The remaining notes are on the crystal's structure and ground state.", "The crystal's relaxation began in space group Amm2 with 12 atoms in the primitive cell, and ended within 0.03 Å of the higher symmetry of space group P-6m2.", "The crystal lies 92 meV per atom above another structure of this formula, one from the Materials Project in space group P-3m1.", "In r²SCAN+rVV10, a gap as narrow as this crystal's is often half the real one, or less."]}, "run_times": {"this_property": ["HSE06 single point with band energies (12 atoms, 60 k-points, bands at 9 k-points): 61 s on 16 vCPUs (AMD EPYC).", "r²SCAN+rVV10 single point with independent-particle optics (12 atoms, 96 k-points, 48-point k-mesh for the optics, 165 bands, k·p interpolation between the k-points): 93 s on 4 vCPUs (AMD EPYC).", "r²SCAN+rVV10 single point with independent-particle optics (12 atoms, 96 k-points, 1 k-point for the optics, 39 empty bands): 67 s on 4 vCPUs (AMD EPYC).", "Together these used 27 vCPU-minutes."]}}